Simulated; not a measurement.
{"formula": "Fe2Sn", "space_group": "Pnma", "property": "Mössbauer parameters", "of": {"nucleus": "119Sn"}, "method": {"name": "r²SCAN", "program": "dft", "known_error": "In our tests its isomer shifts missed 27 measured ones by 0.12 mm/s on average, and its splittings were typically a quarter off, and too large for tin(II)."}, "notes": ["The parameters are for atoms at rest. Velocities are for the γ ray of 23.87 keV. The splitting has the sign of eQVzz, for the excited level's tabulated quadrupole moment Q of −132 mb (Stone, IAEA, INDC(NDS)-0833, 2021).", "The hyperfine field rests on the calculated magnetic order, leaves out its orbital and dipolar parts, and isn't given as a value. At Sb in Pd₂MnSb it was 15% too large (Phys. Rev. C 13, OSTI 7362589).", "The isomer shift is against CaSnO₃ or SnO₂, from the density at the nucleus by a straight line that is fitted to the measured shifts of 27 sites. How well it ranks similar crystals hasn't been tested.", "Spin–orbit coupling is left out, which can move the gradients at and beside Sn. In our tests it moved some heavy elements' by next to nothing, and Bi's in Bi₂Se₃ by over half.", "The gradients are those of the magnetic state, whose order, uneven filling of the orbitals or slight distortion can give a site a gradient or an asymmetry that the structure's symmetry forbids.", "The remaining notes are on the crystal's structure and ground state.", "r²SCAN puts the magnetic metals Cr, Fe and Co too low in energy beside many of their compounds, so one that has been made can seem unstable, most of all where that element is among its competing phases. r²SCAN puts grey tin, the reference for Sn, about 0.1 eV per atom too far below white tin, the metal (against the real difference in Mehl et al., arXiv:2010.07168). So a metal's formation energy can be about 0.1 eV too high for each Sn atom, as our fit to measured intermetallics also finds, with a wide scatter. That changes its energy above the hull only where elemental Sn is a competing phase.", "r²SCAN can give a metal moments that are too large, or that the real one lacks, and can choose the wrong order."], "caution": "The crystal's structure or ground state is in some doubt; see the notes after the results.", "structure": {"cell": {"a": 5.226, "b": 4.271, "c": 8.068}, "sites": [["Fe", "4c", 0.1662, 0.25, 0.2148], ["Fe", "4c", 0.127, 0.25, 0.5271], ["Sn", "4c", 0.1352, 0.25, 0.8714]], "relaxed_in": "r²SCAN", "starting_structure": "a guess, made by putting other elements into a known structure and scaling its cell"}, "values": {"sites": {"Sn": {"isomer_shift_mm_per_s": 1.63, "quadrupole_splitting_mm_per_s": -0.76, "Vzz_1e21_V_per_m2": 8.97, "asymmetry": 0.37, "Vzz_axis": "at 53° to its shortest bond (to Fe)", "contact_hyperfine_field_T": null}}}, "ground_state": {"method": "r²SCAN", "program": "dft", "energy_above_hull_meV_per_atom": 196, "magnetic_order": "ferromagnetic"}, "notes_on_the_results": {"notes": ["At Sn the calculation gives a contact hyperfine field of +33.1 T, counted as positive along the crystal's net spin moment.", "By Löwdin's projections, Sn's valence shell holds 1.48 s and 3.20 p electrons, of which the p orbital along the axis of Vzz holds 0.98 electrons, and the two across it 1.11 each on average. These counts move charge from anions to cations, so they compare only between sites with like neighbours, and to about 0.03 electron. In our tests an imbalance of under 0.2 electron followed the gradient poorly. In a few test crystals an s electron was worth about +3.6 mm/s of shift, and a p electron −0.4.", "The remaining notes are on the crystal's structure and ground state.", "The crystal's relaxation moved far from the starting structure.", "Another structure of this formula, one from the Materials Project in space group Cmcm, lies 21 meV per atom below the crystal."]}, "run_times": {"this_property": ["r²SCAN single point with electric field gradients, 2 runs (12 atoms, spin-polarised): 48 s (500 k-points) and 92 s (1,056 k-points) on 16 vCPUs (AMD EPYC).", "r²SCAN single point (12 atoms, 500 k-points, spin-polarised): 55 s on 16 vCPUs (AMD EPYC).", "Together these used 52 vCPU-minutes."]}}